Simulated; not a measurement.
{"formula": "Bi3NbO7", "space_group": "C222_1", "property": "phonon spectrum", "method": {"name": "harmonic phonons by finite displacements in r²SCAN", "program": "Our DFT code for the forces and phonopy 4.13 for the interpolation, with our own scripts for the force constants and sums", "known_error": "In our tests of r²SCAN, 11 of 136 crystals with a measured structure had an imaginary mode, and in 7 crystals whose lowest mode was at 20i to 73i cm⁻¹, VASP's lay within 9 cm⁻¹ of it."}, "notes": ["The force constants are from frozen waves at 6 distinct wavevectors, on a superlattice that is at least 13 Å across.", "The LO–TO splitting is from Born charges and ε∞ found by perturbation theory in our DFT code with r²SCAN.", "The optical frequencies at Γ are without the shift of the longitudinal modes.", "The zone's boundary is listed only where a wave doubles the cell.", "The dispersion's lines are in the reciprocal axes of the conventional cell, and run from Γ up to the wave that doubles the primitive cell. A point with * is interpolated, which is least sure for the lowest branches, and can make a real mode imaginary. At ζ = 0 the longitudinal modes have their shift for that direction.", "A negative frequency is an imaginary one.", "Wavevectors q are in the reciprocal axes of the conventional cell. After ≡ comes the shortest equivalent one.", "The vibrations are calculated without spin–orbit coupling, which can shift them with such heavy atoms.", "The remaining notes are on the crystal's structure and ground state.", "With spin–orbit coupling a gap in r²SCAN is usually too narrow, so it needn't be nearer the real one than the gap without."], "caution": "Some of these results are doubtful; see the notes after them.", "values": {"has_imaginary_modes": true, "most_imaginary_frequency_cm-1": -154, "most_imaginary_at": "q = (1, 0, 0) ≡ (0, 1, 0)", "highest_frequency_cm-1": 829, "optical_frequencies_at_gamma_cm-1": [-148, -80, -55, -41, 56, 56, 61, 66, 72, 74, 84, 84, 95, 101, 114, 118, 119, 125, 130, 134, 153, 156, 163, 176, 184, 185, 187, 196, 196, 210, 218, 232, 235, 257, 264, 265, 289, 301, 301, 314, 325, 334, 342, 347, 359, 361, 370, 379, 382, 402, 413, 454, 461, 471, 498, 500, 511, 538, 561, 583, 647, 731, 824], "highest_longitudinal_frequency_at_gamma_cm-1": 829, "frequencies_at_zone_boundary_cm-1": {"q = (1, 0, 0) ≡ (0, 1, 0)": [-154, -80, -63, -46, 38, 51, 61, 63, 70, 71, 72, 76, 83, 83, 89, 93, 102, 108, 130, 132, 134, 140, 151, 156, 156, 165, 173, 174, 194, 199, 218, 224, 227, 235, 245, 249, 252, 252, 266, 287, 294, 303, 306, 314, 320, 329, 333, 343, 362, 383, 403, 416, 424, 439, 464, 468, 477, 482, 508, 516, 540, 584, 637, 684, 750, 823], "q = (1/2, 1/2, 0)": [-142, -59, -58, -39, 27, 49, 53, 57, 61, 66, 73, 80, 84, 85, 86, 97, 104, 111, 114, 122, 126, 132, 147, 152, 158, 165, 173, 182, 189, 195, 206, 216, 219, 235, 242, 244, 245, 263, 272, 280, 294, 312, 314, 322, 336, 346, 368, 369, 371, 380, 396, 400, 419, 435, 458, 461, 476, 501, 501, 514, 538, 571, 637, 680, 739, 825], "q = (0, 0, 1/2)": [-85, -85, 46, 46, 51, 51, 60, 60, 68, 68, 86, 86, 92, 92, 97, 97, 109, 109, 126, 126, 145, 145, 166, 166, 176, 176, 198, 198, 203, 203, 209, 209, 234, 234, 241, 241, 262, 262, 274, 274, 296, 296, 331, 331, 336, 336, 347, 347, 361, 361, 385, 385, 424, 424, 462, 462, 497, 497, 526, 526, 581, 581, 623, 623, 793, 793], "q = (1/2, 1/2, 1/2)": [-67, -67, -30, -30, 57, 57, 62, 62, 71, 71, 79, 79, 95, 95, 100, 100, 112, 112, 129, 129, 138, 138, 159, 159, 169, 169, 186, 186, 199, 199, 217, 217, 234, 234, 246, 246, 268, 268, 282, 282, 294, 294, 315, 315, 339, 339, 348, 348, 375, 375, 396, 396, 406, 406, 467, 467, 497, 497, 529, 529, 575, 575, 626, 626, 792, 792], "q = (1, 0, 1/2) ≡ (0, 1, 1/2)": [-62, -62, 46, 46, 56, 56, 72, 72, 75, 75, 81, 81, 92, 92, 104, 104, 114, 114, 132, 132, 134, 134, 155, 155, 156, 156, 180, 180, 199, 199, 204, 204, 229, 229, 241, 241, 257, 257, 291, 291, 303, 303, 310, 310, 313, 313, 346, 346, 365, 365, 397, 397, 419, 419, 458, 458, 499, 499, 534, 534, 577, 577, 625, 625, 795, 795]}, "dispersion_cm-1": {"(ζ, 0, 0)": {"ζ = 0": [-148, -79, -55, -41, 0, 0, 0, 56, 58, 61, 66, 72, 77, 84, 84, 95, 101, 114, 119, 125, 129, 130, 134, 153, 156, 163, 184, 185, 187, 194, 196, 210, 218, 232, 235, 235, 257, 264, 266, 298, 301, 313, 325, 334, 342, 345, 359, 361, 370, 379, 382, 386, 402, 454, 461, 471, 487, 498, 500, 511, 538, 583, 647, 653, 731, 829], "ζ = 1/2*": [-145, -64, -49, -39, 27, 50, 54, 63, 64, 69, 74, 81, 86, 97, 97, 102, 105, 107, 120, 123, 129, 137, 147, 148, 163, 168, 173, 187, 189, 193, 200, 218, 224, 226, 237, 247, 256, 260, 280, 287, 297, 305, 314, 327, 328, 340, 352, 358, 378, 383, 390, 407, 412, 444, 458, 461, 485, 489, 506, 515, 537, 581, 638, 663, 739, 826], "ζ = 1": [-154, -80, -63, -46, 38, 51, 61, 63, 70, 71, 72, 76, 83, 83, 89, 93, 102, 108, 130, 132, 134, 140, 151, 156, 156, 165, 173, 174, 194, 199, 218, 224, 227, 235, 245, 249, 252, 252, 266, 287, 294, 303, 306, 314, 320, 329, 333, 343, 362, 383, 403, 416, 424, 439, 464, 468, 477, 482, 508, 516, 540, 584, 637, 684, 750, 823]}, "(0, ζ, 0)": {"ζ = 0": [-148, -79, -48, -41, 0, 0, 0, 56, 56, 64, 66, 72, 74, 84, 84, 95, 101, 114, 118, 125, 130, 131, 152, 156, 163, 176, 184, 185, 187, 196, 196, 210, 218, 218, 235, 257, 263, 265, 288, 289, 301, 301, 314, 325, 335, 342, 347, 359, 370, 379, 380, 402, 413, 454, 461, 464, 471, 498, 501, 511, 538, 561, 647, 703, 731, 824], "ζ = 1/2*": [-148, -77, -40, -12, 29, 43, 54, 60, 65, 68, 70, 76, 77, 84, 88, 91, 96, 110, 114, 127, 135, 142, 146, 153, 166, 172, 174, 176, 191, 192, 205, 212, 215, 230, 234, 236, 254, 263, 284, 292, 301, 303, 305, 320, 323, 336, 346, 353, 368, 374, 403, 404, 410, 455, 460, 468, 477, 490, 503, 515, 538, 572, 643, 693, 743, 824], "ζ = 1": [-154, -80, -63, -46, 38, 51, 61, 63, 70, 71, 72, 76, 83, 83, 89, 93, 102, 108, 130, 132, 134, 140, 151, 156, 156, 165, 173, 174, 194, 199, 218, 224, 227, 235, 245, 249, 252, 252, 266, 287, 294, 303, 306, 314, 320, 329, 333, 343, 362, 383, 403, 416, 424, 439, 464, 468, 477, 482, 508, 516, 540, 584, 637, 684, 750, 823]}, "(0, 0, ζ)": {"ζ = 0": [-145, -79, -55, 0, 0, 0, 55, 56, 61, 66, 71, 73, 74, 84, 88, 95, 102, 114, 118, 119, 130, 134, 153, 156, 163, 176, 184, 185, 187, 192, 196, 210, 218, 232, 232, 257, 264, 265, 289, 301, 301, 314, 325, 330, 334, 347, 359, 361, 364, 379, 381, 382, 413, 426, 461, 471, 487, 500, 511, 538, 561, 583, 606, 675, 731, 824], "ζ = 1/4*": [-118, -64, 7, 28, 30, 48, 56, 57, 65, 68, 77, 78, 79, 87, 101, 107, 109, 115, 117, 126, 133, 135, 141, 162, 177, 178, 181, 186, 190, 199, 203, 206, 230, 234, 236, 247, 260, 271, 274, 291, 300, 308, 327, 330, 333, 348, 349, 357, 364, 366, 383, 384, 417, 427, 461, 467, 492, 500, 516, 535, 566, 595, 598, 656, 754, 818], "ζ = 1/2": [-85, -85, 46, 46, 51, 51, 60, 60, 68, 68, 86, 86, 92, 92, 97, 97, 109, 109, 126, 126, 145, 145, 166, 166, 176, 176, 198, 198, 203, 203, 209, 209, 234, 234, 241, 241, 262, 262, 274, 274, 296, 296, 331, 331, 336, 336, 347, 347, 361, 361, 385, 385, 424, 424, 462, 462, 497, 497, 526, 526, 581, 581, 623, 623, 793, 793]}}, "density_of_states": {"bin_width_cm-1": 50, "percent_of_modes": [3, 16, 11, 10, 10, 8, 9, 7, 4, 6, 4, 2, 2, 1, 1, 1, 1], "percent_imaginary": 4.4}, "mean_frequency_cm-1": null, "zero_point_energy_meV_per_atom": null, "vibrational_entropy_J_per_K_mol_atoms": null, "isochoric_heat_capacity_J_per_K_mol_atoms": null}, "structure": {"cell": {"a": 7.881, "b": 10.914, "c": 7.612}, "sites": [["Bi", "4a", 0.049, 0, 0], ["Bi", "8c", 0.2381, 0.2564, 0.7586], ["Nb", "4a", 0.5067, 0, 0], ["O", "4b", 0, 0.1354, 0.25], ["O", "4b", 0, 0.5543, 0.25], ["O", "4b", 0, 0.8622, 0.25], ["O", "8c", 0.1601, 0.3701, 0.0537], ["O", "8c", 0.2039, 0.3849, 0.4616]], "relaxed_in": "r²SCAN", "starting_structure": "a calculated one from the Alexandria database"}, "ground_state": {"method": "r²SCAN", "program": "our DFT code", "energy_above_hull_meV_per_atom": 17, "magnetic_order": "none"}, "notes_on_the_results": {"notes": ["There are imaginary modes at 6 of the 6 wavevectors that were calculated. The lowest calculated mode is 154i cm⁻¹ at the zone-boundary point q = (1, 0, 0) ≡ (0, 1, 0). It has 80% of its kinetic energy on O and 19% on Bi, and moves the atoms mostly along c. O moves furthest. So the crystal would distort at 0 K, unless zero-point motion prevents it. Heat can make such a structure stable, which harmonic phonons can't show.", "The sums over the modes don't count as values, since they need every mode to be real. With every imaginary mode, which is 4.4% of all, taken as a real one of the same size, the sums over the zone give a mean frequency of 267 cm⁻¹, a zero-point energy of 49.7 meV per atom, and at 298 K an entropy of 27.7 and a heat capacity of 21.0 J/(K·mol of atoms). The lowest gap in the spectrum runs from 703 to 731 cm⁻¹.", "The remaining notes are on the crystal's structure and ground state.", "The crystal lies 17 meV per atom above another structure of this formula, one built by analogy with a form of Sm₃NbO₇, in space group P-1.", "Without spin–orbit coupling, a wide gap in r²SCAN of an oxide of Bi is typically within about 10% of the measured edge of absorption."]}, "run_times": {"this_property": ["Our DFT code, r²SCAN single point (22 atoms, 64 k-points): 41 s on 4 vCPUs (AMD EPYC).", "Our DFT code, r²SCAN single point, 157 runs: from 14 s (22 atoms, 64 k-points) to 72 s (44 atoms, 32 k-points) on 16 vCPUs (AMD EPYC), summing to 1.9 h.", "Our DFT code, r²SCAN DFPT permittivity and Born charges with their ground state (22 atoms, 48 k-points, further k-points of its own for the field's response): 23 s on 16 vCPUs (AMD EPYC).", "phonopy, phonon spectrum and thermal properties from given force constants (22 atoms): 10 s on 4 vCPUs (Intel Xeon).", "phonopy, phonon density of states from given force constants (22 atoms): 2 s on 4 vCPUs (Intel Xeon).", "phonopy, phonon dispersion from given force constants (22 atoms): 2 s on 4 vCPUs (Intel Xeon).", "Together these used 30 vCPU-hours."]}}